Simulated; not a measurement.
{"formula": "CaBi3", "space_group": "P-1", "property": "orbital make-up of the electronic states", "method": {"name": "r²SCAN+rVV10, with Löwdin's projections of the states", "program": "our DFT code", "known_error": "In our tests on 61 crystals, our DFT code and VASP agreed within 0.05 eV on a centre and 1 point on a share nine times in ten, but another choice of orbitals often changes a share by 10 to 60% of itself, and typically moves a centre by 0.1 eV, or by 0.3 for an early metal's d and 0.7 for a metal's p."}, "notes": ["Our DFT code projects the states on free atoms' orbitals, made orthogonal by Löwdin's method, and our own script averages over energy, so counts and shares are approximate.", "A shell's centre is the mean energy of the middle 80% of its filled states, over all its element's atoms, and its marks are the means around their 10% and 90% points. Its count includes its share of the bonds, so a formally empty shell has one too.", "Energies are from the Fermi level, and states are counted down to −17 eV. A shell may have gaps between its marks, so its centre is a mean and needn't be a level. Weight in a distant band can pull a mark far out, and the centre too.", "Densities of states are of both spins, and are converged to about 5%, except beside narrow peaks and in dips. Those at the Fermi level are averaged over about 0.1 eV, so beside a steep edge they take in its tail.", "The rest of the states lies in shells that aren't named, such as most elements' outer s, or in no orbital, as between the atoms. Most metals' empty p shells aren't projected on, so their neighbours' counts and shares take in part of that weight.", "The empty d shell of Ca is projected on for the shares, and not for the counts.", "The d shell of Ca is wide enough to take in part of the neighbours' states, so its weight at the Fermi level can be too high.", "These states are calculated without spin–orbit coupling, which would split Bi 6p.", "The remaining notes are on the crystal's structure and ground state.", "The crystal's structure is within 0.1 Å of space group C2/m."], "caution": "The crystal's structure or ground state is in some doubt; see the notes after the results.", "structure": {"cell": {"a": 6.393, "b": 6.621, "c": 6.624, "alpha": 80.46, "beta": 74.4, "gamma": 74.39}, "sites": [["Ca", "2i", 0.2131, 0.1612, 0.1594], ["Bi", "2i", 0.2501, 0.541, 0.5406], ["Bi", "2i", 0.269, 0.0692, 0.6564], ["Bi", "2i", 0.2698, 0.6579, 0.0689]], "relaxed_in": "r²SCAN+rVV10", "starting_structure": "a guess, made by putting other elements into another crystal's structure, and relaxing or resizing it with learned potentials"}, "values": {"filled_shells": {"Bi 6s": {"electrons_per_atom": 1.9, "centre_eV": -10.81, "lower_mark_eV": -12.6, "upper_mark_eV": -6.9}, "Bi 6p": {"electrons_per_atom": 3.5, "centre_eV": -2.5, "lower_mark_eV": -5.9, "upper_mark_eV": -0.7}}, "states_at_the_fermi_level_per_eV_per_atom": 0.29, "mean_states_per_eV_per_atom_in_ranges_from_the_fermi_level": {"−1.5 to 0 eV": 0.58, "−0.3 to 0 eV": 0.36, "0 to 0.3 eV": 0.29, "0 to 1.5 eV": 0.42}, "shares_at_the_fermi_level_percent": {"Bi 6p": 78, "Ca 3d": 12, "Bi 6s": 5, "the rest": 4}, "states_at_the_fermi_level_per_eV_per_atom_of_its_element": {"Ca 3d": 0.14, "Bi 6s": 0.021, "Bi 6p": 0.3}}, "ground_state": {"method": "r²SCAN+rVV10", "program": "our DFT code", "energy_above_hull_meV_per_atom": 66, "magnetic_order": "none"}, "notes_on_the_results": {"notes": ["Within 1.5 eV of the Fermi level the density of states, per eV and atom and averaged over about 0.1 eV, is highest (0.84) at −1.05 eV. Within 1.5 eV of the Fermi level it is lowest (0.28) at +0.05 eV.", "The remaining notes are on the crystal's structure and ground state.", "Another structure of this formula, one from the Materials Project in space group Pm-3m, lies 10 meV per atom below the crystal."]}, "run_times": {"this_property": ["Our DFT code, r²SCAN+rVV10 single point with density of states, 2 runs (8 atoms, 6×6×6 k-mesh, 11×11×11 k-mesh for the density of states): 1.7 to 2.1 min each on 16 vCPUs (Intel Xeon).", "Of these, the runs added for the analysis of the shells (methods run: r²SCAN+rVV10) used 27 vCPU-minutes.", "Of these, the runs added for the analysis of the Fermi level (methods run: r²SCAN+rVV10) used 33 vCPU-minutes.", "A calculation may also rest on runs that weren't added for it."]}}